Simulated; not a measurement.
{"formula": "Mg4In4Ga", "space_group": "I4/mmm", "property": "orbital make-up of the electronic states", "method": {"name": "r²SCAN, with Löwdin's projections of the states", "program": "our DFT code", "known_error": "In our tests on 61 crystals, our DFT code and VASP agreed within 0.05 eV on a centre and 1 point on a share nine times in ten, but another choice of orbitals often changes a share by 10 to 60% of itself, and typically moves a centre by 0.1 eV, or by 0.3 for an early metal's d and 0.7 for a metal's p."}, "notes": ["Our DFT code projects the states on free atoms' orbitals, made orthogonal by Löwdin's method, and our own script averages over energy, so counts and shares are approximate.", "A shell's centre is the mean energy of the middle 80% of its filled states, over all its element's atoms, and its marks are the means around their 10% and 90% points. Its count includes its share of the bonds, so a formally empty shell has one too.", "Energies are from the Fermi level, and states are counted down to −17 eV. A shell may have gaps between its marks, so its centre is a mean and needn't be a level. Weight in a distant band can pull a mark far out, and the centre too.", "Densities of states are of both spins, and are converged to about 5%, except beside narrow peaks and in dips. Those at the Fermi level are averaged over about 0.1 eV, so beside a steep edge they take in its tail.", "The rest of the states lies in shells that aren't named, such as most elements' outer s, or in no orbital, as between the atoms. Most metals' empty p shells aren't projected on, so their neighbours' counts and shares take in part of that weight.", "These states are calculated without spin–orbit coupling, which would split In 5p."], "values": {"filled_shells": {"In 5s": {"electrons_per_atom": 1.4, "centre_eV": -5.28, "lower_mark_eV": -8.7, "upper_mark_eV": -1.2}, "In 5p": {"electrons_per_atom": 2.5, "centre_eV": -3.39, "lower_mark_eV": -7.3, "upper_mark_eV": -0.7}, "Ga 4s": {"electrons_per_atom": 1.5, "centre_eV": -5.33, "lower_mark_eV": -9.1, "upper_mark_eV": -1.2}, "Ga 4p": {"electrons_per_atom": 2.2, "centre_eV": -3.3, "lower_mark_eV": -7.7, "upper_mark_eV": -0.6}}, "states_at_the_fermi_level_per_eV_per_atom": 0.34, "mean_states_per_eV_per_atom_in_ranges_from_the_fermi_level": {"−1.5 to 0 eV": 0.37, "−0.3 to 0 eV": 0.35, "0 to 0.3 eV": 0.37, "0 to 1.5 eV": 0.4}, "shares_at_the_fermi_level_percent": {"In 5p": 40, "In 5s": 14, "Ga 4p": 10, "Ga 4s": 3, "the rest": 32}, "states_at_the_fermi_level_per_eV_per_atom_of_its_element": {"In 5s": 0.11, "In 5p": 0.3, "Ga 4s": 0.097, "Ga 4p": 0.31}}, "structure": {"cell": {"a": 9.43, "c": 4.575}, "sites": [["Mg", "8i", 0.3266, 0, 0], ["In", "8h", 0.3334, 0.3334, 0], ["Ga", "2a", 0, 0, 0]], "relaxed_in": "r²SCAN", "starting_structure": "a calculated one from the Alexandria database"}, "ground_state": {"method": "r²SCAN", "program": "our DFT code", "energy_above_hull_meV_per_atom": 70, "magnetic_order": "none"}, "notes_on_the_results": {"notes": ["Within 1.5 eV of the Fermi level the density of states, per eV and atom and averaged over about 0.1 eV, is highest (0.45) at +0.45 eV. Within 1.5 eV of the Fermi level it is lowest (0.34) at the Fermi level."]}, "run_times": {"this_property": ["Our DFT code, r²SCAN single point with density of states (9 atoms, 9×9×9 k-mesh, 16×16×16 k-mesh for the density of states): 24 s on 16 vCPUs (AMD EPYC)."]}}